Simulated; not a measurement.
{"material": "amorphous SiO₂/largely crystalline HfO₂ with an oxide layer of 75% Dy and 25% Tl", "family": "dipole layers between amorphous silica and largely crystalline hafnia", "design": {"dopant": "Tl", "codopant": "Dy", "share": 75}, "added_cations_1e14_per_cm2": {"Dy": 5.44, "Tl": 1.81}, "method": "Learned potentials made this structure. NEP89 quenched the two films, and PET-MAD relaxed them, and then, with every mass set to 25 u, melted the middle of the stack at 5000 K, held it at 3200 K for 4.5 ps, cooled it to 1400 K in 9 ps and then to 100 K, and relaxed it. r²SCAN in our DFT code at 500 eV (PAW, Γ point, dipole correction) then relaxed it for up to 12 steps, towards 0.12 eV/Å. Atoms tagged 0 stayed where the potentials put them, and those tagged 2 moved as one body. The undoped stacks' and crystalline oxides' values were calculated beforehand in our DFT code, with the same PAW files. A threshold shift is the vacuum step of a blank, which is the same stack with a layer of HfO₂, less this stack's. The learned potential is poor for open 4f shells, so it melted Y in place of Dy, and only the DFT relaxation tells the two apart. There Dy is trivalent, with its 4f electrons held in the core, so their levels are left out of the gap.", "check_against_measurements": "This method missed its check: for six elements, differences between mean shifts were 0.32 V off, where 0.25 was allowed and predicting no change gives 0.44. That supports a large change's direction, and not its size. The other quantities are unchecked. Measured with Dy alone, in other stacks: about −0.25 V from a 1 nm cap, of which an unknown share reached the interface (Van Elshocht et al., Journal of Vacuum Science and Technology B 27, 209, 2009). No measured shift was compared for Tl.", "limits": "There is no silicon channel, gate metal or fixed charge, and the layer was put at the interface by hand. The potentials have no explicit long-range electrostatics. PET-MAD's energies favour large dipoles more than r²SCAN's do, so it probably exaggerates differences between layers. The slab's free faces can set its gap. The melt's height is fixed by an assumed volume for each oxide, which the added thickness mostly repeats.", "note": "This is one small glass. Its step scatters from glass to glass by 0.6 to 1.2 V, depending on the layer, so only the mean of many is a prediction. A state's shares are as our DFT code divides it among the atoms, and another division would give other shares.", "caution": "Some of these results are doubtful; see the notes after them.", "zero_of_the_shifts": "The blank only adds HfO₂ to HfO₂, which should shift nothing, yet its vacuum step lies 0.26 ± 0.05 V from that of the stack with no layer, for an unknown cause. So the zero of these shifts is unsure by about that much, and those from the blank were mostly more negative than the measured ones.", "threshold_shift_of_all_cells_V": {"mean": -0.504, "standard_error": 0.078, "cells": 124, "mean_from_the_stack_with_no_layer": -0.222}, "r2SCAN": {"vacuum_step_hafnia_less_silica_eV": 0.041, "slab_gap_eV": 3.95, "highest_filled_state_shares": {"O": 0.94, "Si": 0.0, "Hf": 0.05, "Tl": 0.0, "Dy": 0.0}, "lowest_empty_state_shares": {"O": 0.36, "Si": 0.0, "Hf": 0.05, "Tl": 0.43, "Dy": 0.16}, "threshold_shift_V": -0.774, "largest_force_left_eV_per_angstrom": 0.101, "dopants": {"Dy": {"effective_coordination_number": 4.99, "oxygen_bond_angstrom": 2.226, "share_of_its_oxygens_on_Si": 0.29, "share_of_its_oxygens_on_Hf": 0.67}, "Tl": {"effective_coordination_number": 4.9, "oxygen_bond_angstrom": 2.768, "share_of_its_oxygens_on_Si": 0.82, "share_of_its_oxygens_on_Hf": 0.18}}, "Si_O_Si_bridges": 46, "oxygens_on_one_Si": 5, "O_O_bonds": 0}, "structure_from_the_learned_potentials": {"cell_angstrom": [10.5, 10.5, 29.0], "elements": "O O Si O O O O O O O Si O O O Si Si O O Si Si O O Si Si O O Si O Si Si O Si Si Si Si Si O Si Si O Si O Si O O O O O Si O O O O O O Si O O O O O O O Si O O Si O O O O O O Hf Hf Hf O O O Hf O O O O O Hf O O O Hf Hf Hf O O O Hf O O O O O Hf O O O O O O O Hf O O O O Hf O Hf O O Hf Hf O O O Hf O O O O O Hf O Hf Hf Hf Hf O Hf O O O Hf O Hf O Tl O Dy Dy O Dy Dy O O O O O Dy O O Dy Tl", "tags": "101000101101001011110110100000111000111111111010111100001000001000010111221122212111221111121222212112122121221211111212211122222221111211122221111111111111111111", "positions_angstrom": [[8.452, 8.941, 9.936], [10.096, 2.97, 6.031], [1.274, 9.536, 11.115], [10.276, 7.886, 8.155], [8.275, 9.634, 7.511], [0.673, 5.413, 7.273], [8.291, 4.636, 10.312], [6.567, 9.819, 5.366], [1.198, 6.302, 9.702], [4.688, 5.911, 18.041], [7.968, 6.648, 6.38], [7.494, 3.317, 12.375], [10.433, 0.871, 7.576], [6.603, 4.826, 8.372], [6.586, 6.969, 12.161], [10.237, 1.318, 6.021], [4.894, 2.99, 13.191], [8.792, 2.01, 10.572], [8.192, 1.647, 12.106], [2.337, 5.518, 10.556], [8.426, 7.992, 5.524], [3.359, 1.88, 11.061], [5.945, 2.934, 12.026], [3.906, 7.888, 7.93], [3.659, 6.406, 10.71], [9.047, 0.356, 5.397], [1.273, 0.52, 8.407], [5.052, 3.951, 6.551], [8.095, 9.594, 5.898], [8.754, 8.41, 8.463], [5.722, 3.75, 10.624], [3.996, 7.951, 10.956], [3.092, 2.631, 9.642], [2.573, 0.771, 5.867], [4.541, 2.48, 7.002], [5.128, 10.182, 6.032], [2.665, 8.763, 11.476], [0.787, 4.102, 12.446], [8.868, 8.992, 11.509], [7.927, 7.94, 12.271], [6.739, 4.893, 9.989], [5.257, 8.026, 11.993], [2.39, 1.491, 12.361], [2.782, 4.189, 9.762], [1.857, 5.258, 12.062], [2.347, 10.496, 7.303], [6.486, 1.314, 11.891], [4.578, 6.407, 7.782], [9.36, 3.469, 10.043], [0.144, 3.736, 10.979], [6.474, 6.334, 10.647], [1.215, 0.469, 11.849], [7.896, 7.128, 7.949], [5.435, 1.147, 6.713], [3.135, 2.264, 6.206], [9.962, 4.317, 6.994], [8.607, 10.438, 12.187], [4.354, 2.448, 8.608], [2.32, 7.533, 7.692], [6.473, 6.124, 6.023], [8.878, 5.3, 6.27], [1.109, 0.936, 5.186], [4.243, 8.524, 9.417], [0.96, 6.769, 8.167], [9.624, 3.639, 8.44], [4.681, 8.892, 6.917], [5.628, 5.337, 7.174], [1.782, 1.914, 9.024], [3.78, 10.468, 5.107], [10.468, 8.682, 11.582], [1.63, 2.795, 12.941], [1.134, 9.87, 9.524], [5.707, 5.862, 21.882], [6.962, 2.36, 23.463], [9.022, 4.173, 18.172], [6.076, 2.118, 19.841], [8.43, 5.864, 22.069], [5.708, 2.361, 21.881], [5.67, 0.611, 23.838], [5.994, 8.94, 16.328], [5.668, 7.617, 23.838], [1.702, 10.29, 17.322], [4.456, 9.159, 17.908], [9.857, 4.249, 20.165], [0.415, 4.113, 23.83], [9.547, 7.612, 22.356], [7.015, 9.765, 17.958], [9.592, 7.593, 20.291], [7.681, 2.583, 18.628], [3.301, 0.985, 18.188], [7.232, 1.375, 17.016], [6.964, 9.359, 23.463], [5.402, 1.434, 18.062], [3.183, 2.363, 22.078], [5.711, 9.357, 21.88], [9.545, 4.112, 22.355], [0.416, 0.612, 23.831], [6.901, 7.87, 19.814], [8.432, 9.361, 22.07], [5.229, 4.033, 20.162], [9.604, 0.376, 20.062], [4.294, 7.615, 22.368], [2.538, 7.676, 16.372], [8.112, 7.61, 23.886], [2.857, 4.112, 23.89], [6.531, 7.125, 16.083], [5.669, 4.115, 23.838], [7.006, 0.302, 20.213], [8.11, 4.112, 23.882], [1.707, 9.361, 23.463], [1.991, 4.812, 19.869], [0.415, 7.612, 23.831], [7.041, 10.477, 15.37], [9.221, 1.051, 16.643], [5.838, 5.956, 19.77], [3.143, 0.678, 13.496], [0.066, 0.562, 18.258], [0.458, 5.856, 21.874], [1.664, 0.977, 19.535], [1.708, 5.86, 23.462], [6.964, 5.862, 23.463], [10.229, 5.816, 17.916], [4.387, 0.643, 20.187], [4.634, 9.468, 15.035], [9.546, 0.613, 22.357], [3.18, 9.365, 22.078], [2.856, 0.613, 23.893], [3.181, 5.864, 22.076], [0.455, 2.36, 21.876], [8.111, 0.611, 23.885], [4.296, 0.613, 22.369], [0.062, 2.707, 18.209], [8.517, 9.206, 19.627], [3.388, 7.436, 18.154], [5.576, 9.439, 19.692], [4.297, 4.115, 22.366], [6.778, 5.877, 13.314], [1.284, 2.97, 19.806], [1.579, 7.532, 18.88], [0.457, 9.358, 21.875], [8.428, 2.362, 22.069], [1.709, 2.362, 23.462], [2.855, 7.612, 23.891], [0.494, 6.102, 19.796], [9.694, 9.183, 18.009], [2.291, 3.626, 16.151], [0.288, 9.171, 15.093], [8.327, 4.281, 14.082], [5.048, 1.239, 14.557], [4.38, 7.606, 20.135], [9.187, 0.044, 14.668], [6.279, 5.1, 16.622], [7.291, 5.266, 18.589], [2.843, 2.855, 18.383], [6.391, 2.695, 15.773], [8.383, 4.444, 16.278], [10.308, 4.651, 13.559], [2.504, 9.798, 15.297], [3.48, 1.249, 16.131], [8.984, 1.914, 13.54], [0.394, 7.786, 16.886], [6.146, 0.263, 9.554]]}, "structure_after_r2SCAN": {"cell_angstrom": [10.5, 10.5, 29.0], "elements": "O O Si O O O O O O O Si O O O Si Si O O Si Si O O Si Si O O Si O Si Si O Si Si Si Si Si O Si Si O Si O Si O O O O O Si O O O O O O Si O O O O O O O Si O O Si O O O O O O Hf Hf Hf O O O Hf O O O O O Hf O O O Hf Hf Hf O O O Hf O O O O O Hf O O O O O O O Hf O O O O Hf O Hf O O Hf Hf O O O Hf O O O O O Hf O Hf Hf Hf Hf O Hf O O O Hf O Hf O Tl O Dy Dy O Dy Dy O O O O O Dy O O Dy Tl", "tags": "101000101101001011110110100000111000111111111010111100001000001000010111221122212111221111121222212112122121221211111212211122222221111211122221111111111111111111", "positions_angstrom": [[8.45, 8.945, 9.933], [10.096, 2.97, 6.031], [1.247, 9.604, 11.144], [10.276, 7.886, 8.155], [8.275, 9.634, 7.511], [0.673, 5.413, 7.273], [8.338, 4.796, 10.246], [6.567, 9.819, 5.366], [1.172, 6.328, 9.708], [5.041, 7.155, 17.814], [7.968, 6.648, 6.38], [7.433, 3.558, 12.312], [10.433, 0.871, 7.576], [6.603, 4.826, 8.372], [6.539, 7.101, 12.268], [10.237, 1.318, 6.021], [4.792, 3.377, 13.078], [8.63, 2.139, 10.502], [8.092, 1.798, 12.054], [2.322, 5.538, 10.542], [8.426, 7.992, 5.524], [3.357, 2.012, 11.027], [5.887, 3.173, 11.983], [3.906, 7.888, 7.93], [3.64, 6.432, 10.706], [9.047, 0.356, 5.397], [1.273, 0.52, 8.407], [5.052, 3.951, 6.551], [8.095, 9.594, 5.898], [8.754, 8.41, 8.463], [5.709, 3.847, 10.518], [3.952, 7.982, 10.957], [3.069, 2.691, 9.594], [2.573, 0.771, 5.867], [4.541, 2.48, 7.002], [5.128, 10.182, 6.032], [2.614, 8.778, 11.456], [0.733, 4.132, 12.44], [8.809, 9.118, 11.524], [7.872, 8.067, 12.294], [6.762, 4.992, 9.987], [5.189, 8.094, 12.013], [2.424, 1.611, 12.331], [2.753, 4.25, 9.669], [1.836, 5.254, 12.033], [2.347, 10.496, 7.303], [6.379, 1.53, 11.974], [4.578, 6.407, 7.782], [9.326, 3.549, 10.03], [0.117, 3.719, 10.968], [6.478, 6.36, 10.79], [1.284, 0.546, 11.845], [7.896, 7.128, 7.949], [5.435, 1.147, 6.713], [3.135, 2.264, 6.206], [9.962, 4.317, 6.994], [8.468, 10.594, 12.076], [4.354, 2.448, 8.608], [2.32, 7.533, 7.692], [6.473, 6.124, 6.023], [8.878, 5.3, 6.27], [1.109, 0.936, 5.186], [4.232, 8.535, 9.414], [0.96, 6.769, 8.167], [9.624, 3.639, 8.44], [4.681, 8.892, 6.917], [5.628, 5.337, 7.174], [1.781, 1.933, 8.986], [3.78, 10.468, 5.107], [10.41, 8.827, 11.644], [1.589, 2.844, 12.956], [1.106, 9.9, 9.541], [5.818, 6.857, 21.807], [7.073, 3.355, 23.388], [9.121, 5.081, 18.097], [6.149, 3.12, 19.748], [8.541, 6.859, 21.994], [5.819, 3.356, 21.806], [5.781, 1.606, 23.763], [6.135, 9.707, 16.437], [5.779, 8.612, 23.763], [1.783, 11.187, 17.27], [4.478, 10.145, 17.944], [9.985, 5.19, 20.089], [0.526, 5.108, 23.755], [9.657, 8.607, 22.282], [7.092, 10.708, 17.99], [9.693, 8.558, 20.211], [7.764, 3.522, 18.53], [3.403, 1.885, 18.095], [7.324, 2.228, 16.983], [7.075, 10.354, 23.388], [5.489, 2.419, 17.953], [3.293, 3.358, 22.003], [5.821, 10.352, 21.805], [9.656, 5.107, 22.28], [0.527, 1.607, 23.756], [7.008, 8.842, 19.783], [8.543, 10.356, 21.995], [5.352, 5.051, 20.036], [9.704, 1.348, 19.968], [4.405, 8.61, 22.293], [2.616, 8.466, 16.433], [8.222, 8.606, 23.812], [2.968, 5.108, 23.815], [7.223, 8.2, 15.958], [5.78, 5.11, 23.764], [7.088, 1.324, 20.17], [8.22, 5.107, 23.807], [1.818, 10.356, 23.388], [2.132, 5.78, 19.727], [0.526, 8.607, 23.756], [7.064, 11.197, 15.448], [9.309, 1.91, 16.534], [6.027, 6.954, 19.661], [3.315, 0.906, 13.422], [0.176, 1.5, 18.183], [0.569, 6.851, 21.799], [1.782, 1.942, 19.459], [1.819, 6.855, 23.387], [7.074, 6.857, 23.388], [10.333, 6.714, 17.861], [4.485, 1.647, 20.099], [4.766, 10.019, 15.122], [9.656, 1.608, 22.282], [3.291, 10.36, 22.003], [2.967, 1.608, 23.818], [3.292, 6.859, 22.001], [0.566, 3.355, 21.801], [8.222, 1.606, 23.81], [4.407, 1.608, 22.294], [0.151, 3.62, 18.116], [8.63, 10.172, 19.582], [3.474, 8.394, 18.213], [5.678, 10.438, 19.686], [4.407, 5.11, 22.291], [6.675, 6.155, 13.572], [1.41, 3.93, 19.676], [1.643, 8.512, 18.903], [0.568, 10.353, 21.801], [8.539, 3.356, 21.994], [1.82, 3.357, 23.387], [2.965, 8.608, 23.816], [0.587, 7.03, 19.749], [9.751, 10.139, 17.917], [2.534, 4.345, 15.83], [0.439, 9.837, 15.075], [8.249, 4.38, 14.152], [5.153, 1.737, 14.504], [4.489, 8.55, 20.101], [9.21, 0.532, 14.828], [6.594, 6.281, 16.354], [7.463, 6.256, 18.47], [2.917, 3.768, 18.181], [6.669, 3.307, 15.464], [8.492, 5.237, 16.196], [10.251, 4.696, 13.525], [2.616, 10.441, 15.339], [3.621, 1.977, 16.007], [8.954, 2.111, 13.41], [0.469, 8.63, 16.934], [6.126, 0.324, 9.663]]}, "notes_on_the_results": {"known_limit": "Where our DFT code holds a lanthanide's 4f shell in the core, it uses pslibrary's PAW files with an added f projector. That projector was set by agreement with VASP, so a repeat in VASP isn't wholly independent. "}, "run_times": ["melt and quench of 2 cells with the learned potential PET-MAD, 64 runs (162 atoms): 2,609 to 7,715 s each on 4 vCPUs (AMD EPYC, Intel Xeon).", "r²SCAN relaxation in our DFT code, 124 runs (162 atoms): 99 to 851 s each on 16 vCPUs (AMD EPYC, Intel Xeon).", "HSE06 single point in our DFT code, 4 runs (162 atoms): 441 to 795 s each on 16 vCPUs (AMD EPYC, Intel Xeon)."]}